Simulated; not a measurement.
{"formula": "SrSnV2O8", "space_group": "C2/c", "property": "point defect", "of": {"defect": "F on O's site", "site": ["O", "8f", 0.0396, 0.2804, 0.087]}, "method": {"name": "HSE06 supercell at one k-point, with the atoms held where r²SCAN left them after a search in PBEsol, and corrected for its size", "program": "VASP 6.6.1, with our DFT code for the band gap and the permittivities, and pydefect 0.10.1 for the correction"}, "notes": ["VASP then ran HSE06 on three of the defect's structures and on the perfect cell, with the atoms held. Those are the states that were stable in r²SCAN or might become so, and the hybrid hasn't tested any other charge. The valence-band top is the perfect cell's highest level, moved by r²SCAN's step from its k-point to the true top, and the gap of 4.9 eV is HSE06's by our DFT code. These values leave out spin–orbit coupling, which hardly changes the ground state's gap.", "Only the nearest neighbours are listed, so longer bonds may be left out.", "In such a compound of V, HSE06's gap may be too wide as well as too narrow, and the levels' depths err with it.", "The remaining notes are on the crystal's structure and ground state.", "In our tests on thirteen oxides of pentavalent V, the gap in r²SCAN was from 13% narrower than the measured one to 30% wider, and more often wider."], "caution": "Some of these results are doubtful; see the notes after them.", "structure": {"cell": {"a": 16.718, "b": 5.669, "c": 8.583, "beta": 118.91}, "sites": [["Sr", "4e", 0, 0.6724, 0.25], ["Sn", "4c", 0.25, 0.25, 0], ["V", "8f", 0.1404, 0.2327, 0.2611], ["O", "8f", 0.0396, 0.2804, 0.087], ["O", "8f", 0.1375, 0.0408, 0.8557], ["O", "8f", 0.1589, 0.4722, 0.4033], ["O", "8f", 0.2254, 0.2254, 0.2083]], "relaxed_in": "r²SCAN", "starting_structure": "a guess, made by putting other elements into another crystal's structure, and relaxing or resizing it with learned potentials"}, "values": {"host_band_gap_eV": 4.86, "stable_charges": [1, 0], "transition_levels": [{"charges": "+1/0", "above_valence_band_eV": 2.94, "below_conduction_band_eV": 1.91}]}, "ground_state": {"method": "r²SCAN", "program": "our DFT code", "energy_above_hull_meV_per_atom": 0, "magnetic_order": "none"}, "notes_on_the_results": {"notes": ["Charges from +1 to −1 were calculated, in a supercell of 96 atoms whose images lie 10.3 Å apart. There, at one mean-value k-point, away from Γ, VASP relaxed twelve defect structures with PBEsol, and then, with r²SCAN, the best at each charge that the defect held. A relaxation stops, often at its first step in the second functional, once it is predicted to gain under 4 meV more in the first or 8 meV in the second, and that gain is counted. One that runs out of steps may have up to 50 meV left. The size correction (after Kumagai and Oba) uses a static permittivity of 7.3 to 10.4 by axis. Of three sites it is on the one that is lowest at a charge of +1, by 0.30 and 0.30 eV in PBEsol. Its other charges were started only there, and on another site its levels may differ. Of the four sites that O has, only three were calculated.", "As the Fermi level rises through the gap, the defect's charge goes from +1 to 0. (+1/0) lies 2.94 eV above the valence-band top and 1.91 eV below the conduction-band bottom. No negative state was found to be stable in the gap.", "Counting from the valence-band top, the study from r²SCAN's energies, in the same gap, has (+1/0) at 3.36 eV.", "At a charge of +1, it has 1 V at 1.78 Å, where O had 1 V at 1.65 Å. At a charge of 0, with one unpaired electron and 93% of the atoms' spin on one V, it has 1 V at 1.85 Å and 1 Sr at 2.63 Å, where O had 1 V at 1.65 Å and 1 Sr at 2.65 Å.", "At a charge of +1, HSE06 leaves a force of 0.9 eV/Å, net of any in the perfect cell, on an atom, so that state might gain up to some tenths of an eV by relaxing."], "on_the_method": {"known_error": "Twenty donors' levels were 0.13 eV from measured ones on average, but the eight deeper than 0.1 eV were 0.3 off and the worst 1.2."}}, "run_times": {"this_property": ["Our DFT code, HSE06 single point with band energies (24 atoms, 16 k-points, bands at 2 k-points): 61 s on 16 vCPUs (Intel Xeon).", "Our DFT code, r²SCAN single point with band energies (24 atoms, 60 k-points, bands at 4 k-points): 9 s on 16 vCPUs (Intel Xeon).", "Our DFT code, r²SCAN DFPT Γ-point phonons, permittivity and Born charges with their ground state (24 atoms, 24 k-points, further k-points of its own for the field's response): 54 s on 16 vCPUs (Intel Xeon).", "pydefect, finite-size charge corrections, 13 runs: 2 to 3 s each on 4 vCPUs, summing to 30 s.", "Its runs, timed or not, include those on the perfect crystal, and the semilocal search for the defect's structures."]}}